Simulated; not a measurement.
{"formula": "Ba2SrMgIn2", "space_group": "Pmc2_1", "property": "orbital make-up of the electronic states", "method": {"name": "r²SCAN, with Löwdin's projections of the states", "program": "our DFT code", "known_error": "In our tests on 61 crystals, our DFT code and VASP agreed within 0.05 eV on a centre and 1 point on a share nine times in ten, but another choice of orbitals often changes a share by 10 to 60% of itself, and typically moves a centre by 0.1 eV, or by 0.3 for an early metal's d and 0.7 for a metal's p."}, "notes": ["Our DFT code projects the states on free atoms' orbitals, made orthogonal by Löwdin's method, and our own script averages over energy, so counts and shares are approximate.", "A shell's centre is the mean energy of the middle 80% of its filled states, over all its element's atoms, and its marks are the means around their 10% and 90% points. Its count includes its share of the bonds, so a formally empty shell has one too.", "Energies are from the Fermi level, and states are counted down to −17 eV. A shell may have gaps between its marks, so its centre is a mean and needn't be a level. Weight in a distant band can pull a mark far out, and the centre too.", "Densities of states are of both spins, and are converged to about 5%, except beside narrow peaks and in dips. Those at the Fermi level are averaged over about 0.1 eV, so beside a steep edge they take in its tail.", "The rest of the states lies in shells that aren't named, such as most elements' outer s, or in no orbital, as between the atoms. Most metals' empty p shells aren't projected on, so their neighbours' counts and shares take in part of that weight.", "The empty d shells of Ba and Sr are projected on for the shares, and not for the counts.", "The d shells of Ba and Sr are wide enough to take in part of the neighbours' states, so their weight at the Fermi level can be too high.", "These states are calculated without spin–orbit coupling, which would split Ba 5p and In 5p."], "values": {"filled_shells": {"Ba 5p": {"electrons_per_atom": 6.0, "centre_eV": -14.28, "lower_mark_eV": -14.7, "upper_mark_eV": -14.0}, "In 5s": {"electrons_per_atom": 1.7, "centre_eV": -5.11, "lower_mark_eV": -5.8, "upper_mark_eV": -3.2}, "In 5p": {"electrons_per_atom": 3.4, "centre_eV": -0.96, "lower_mark_eV": -2.6, "upper_mark_eV": -0.1}}, "states_at_the_fermi_level_per_eV_per_atom": 1.05, "mean_states_per_eV_per_atom_in_ranges_from_the_fermi_level": {"−1.5 to 0 eV": 0.79, "−0.3 to 0 eV": 1.13, "0 to 0.3 eV": 0.95, "0 to 1.5 eV": 0.67}, "shares_at_the_fermi_level_percent": {"In 5p": 45, "Ba 5d": 33, "Sr 4d": 13, "In 5s": 1, "the rest": 7}, "states_at_the_fermi_level_per_eV_per_atom_of_its_element": {"Ba 5d": 1.05, "Sr 4d": 0.8, "In 5s": 0.042, "In 5p": 1.43}}, "structure": {"cell": {"a": 5.396, "b": 9.57, "c": 8.753}, "sites": [["Ba", "2a", 0, 0.1586, 0], ["Ba", "2b", 0.5, 0.121, 0.3468], ["Sr", "2a", 0, 0.466, 0.34], ["Mg", "2b", 0.5, 0.3093, 0.7201], ["In", "2a", 0, 0.1963, 0.6063], ["In", "2b", 0.5, 0.403, 0.0646]], "relaxed_in": "r²SCAN", "starting_structure": "a calculated one from the Alexandria database"}, "ground_state": {"method": "r²SCAN", "program": "our DFT code", "energy_above_hull_meV_per_atom": 69, "magnetic_order": "none"}, "notes_on_the_results": {"notes": ["Within 1.5 eV of the Fermi level the density of states, per eV and atom and averaged over about 0.1 eV, is highest (1.18) at −0.15 eV. It stays above half of that from −0.97 to +0.28 eV. Within 1.5 eV of the Fermi level it is lowest (0.11) at +0.55 eV.", "The remaining notes are on the crystal's structure and ground state.", "Started from a learned potential's guess instead, DFT relaxes the crystal into another form, with space group Pmc2_1 and 37.60 Å³ per atom, which is 3 meV per atom lower."]}, "run_times": {"this_property": ["Our DFT code, r²SCAN single point with density of states, 2 runs (12 atoms, 112 k-points, 672-point k-mesh for the density of states): 78 s to 3.0 min each on 16 vCPUs (AMD EPYC).", "Of these, the runs added for the analysis of the shells (methods run: r²SCAN) used 21 vCPU-minutes.", "Of these, the runs added for the analysis of the Fermi level (methods run: r²SCAN) used 47 vCPU-minutes.", "A calculation may also rest on runs that weren't added for it."]}}